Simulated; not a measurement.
{"material": "amorphous As₂₀In₁₈Se₆₂", "family": "infrared chalcogenide glasses", "design": {"base": "Se", "second": "As", "second_percent": 20, "third": "In", "third_percent": 18, "fourth": null, "fourth_percent": 0}, "nominal_atomic_percent": {"As": 20.0, "In": 18.0, "Se": 62.0}, "method": "One cell of this glass, which learned potentials quenched from the melt and DFT then relaxed. One cell's values scatter about the glass's. The melts were cooled under a load, which was chosen to bring six trial glasses near their measured densities. So fast a quench leaves more disorder than a real glass has, and the composition may really crystallise or unmix. VASP then calculated the cells in r²SCAN+rVV10 at one k-point, without spin. A cell counts as relaxed if no force is over 0.15 eV/Å. A learned potential proposes how the ions follow a strain or a field, and directions in which it slides are pinned. That can leave one cell's modulus a fifth too high. The moduli are Voigt's averages, an upper bound. Neighbours are counted within 0.4 Å of the sum of their covalent radii but not across four-membered rings, and their means are over the atoms. The mean bond length averages each kind of bond's median. The formation energy is from the elements' crystals and molecules, whose runs had their own cutoff and k-meshes, with no correction. The electrons' responses are plain r²SCAN's. The spectrum is of independent electrons on a finer mesh, with the empty bands raised by HSE06's shift. Tauc's line is fitted where α is 100,000 to 400,000 per cm. The index is at 1550 nm, from that spectrum alone. The index leaves out the defects' absorption, below the Tauc gap or under 0.25 eV in r²SCAN. A nearly gapless cell's index can be a fifth from the others'.", "check_against_measurements": {"summary": "Against measurements on chalcogenide films and glasses, this method's mean error, and its root-mean-square error in a change, were: density 3% low and 4% (32 cases, and 1 with no value); Young's modulus 14% low and 20% (32 cases); index 7% high and 11% (18 cases); dielectric constant κ 4% high and 24% (8 cases, and 2 with no value); Tauc gap 22% low and 29% (27 cases). Over amorphous materials of all sorts, they were 1% high and 2% for 50 bond lengths, and 1% high and 13% for 53 coordination numbers. Between like materials the Tauc gap did no better than predicting no change. There were too few cases to judge dielectric constant κ. No formation energy or thermal conductivity was compared.", "properties": {"density": {"bar": "met", "least_change_taken_as_resolved": "10%"}, "Young's modulus": {"bar": "missed, with an error in a change of 20%, against a bar of 13% and 44% for predicting no change", "least_change_taken_as_resolved": "22%"}, "refractive index": {"bar": "missed, with an error in a change of 11%, against a bar of 3.5% and 22% for predicting no change", "least_change_taken_as_resolved": "13%"}, "mean bond length": {"bar": "missed, with an error in a change of 2.7% among films, against a bar of 2% and 22% for predicting no change", "least_change_taken_as_resolved": "4%"}, "mean coordination number": {"bar": "missed, with an error in a change of 13% (15% among films), against a bar of 10% and 69% for predicting no change", "least_change_taken_as_resolved": "17%"}}, "failed": {"Tauc gap, between like materials": "an error in a change of 29%, against a bar of 9% and 24% for predicting no change"}}, "atoms_in_the_cell": {"As": 20, "In": 18, "Se": 62}, "density_g_per_cm3": 4.834, "youngs_modulus_gpa": 19.661, "mean_coordination": 3.0, "mean_bond_length_angstrom": 2.577, "formation_energy_ev_per_atom": -0.253, "bulk_modulus_gpa": 17.336, "shear_modulus_gpa": 7.499, "failures": [], "structure_from_the_learned_potential": {"cubic_cell_side_angstrom": 14.138, "positions_angstrom": {"As": [[1.544, 14.014, 3.394], [7.143, 6.648, 12.21], [10.803, 3.265, 1.519], [4.225, 8.135, 12.479], [10.538, 0.769, 6.756], [5.471, 3.406, 12.451], [7.323, 5.408, 2.649], [9.87, 7.473, 9.505], [11.605, 1.471, 9.945], [7.195, 13.293, 5.91], [1.412, 6.512, 2.277], [13.617, 7.06, 9.819], [14.135, 2.993, 2.903], [4.136, 11.772, 3.266], [13.7, 7.77, 3.363], [2.831, 13.798, 0.39], [13.251, 11.952, 11.116], [2.199, 11.649, 10.37], [3.288, 1.678, 3.375], [10.211, 11.341, 12.836]], "In": [[1.147, 6.173, 6.288], [8.149, 6.329, 6.157], [7.098, 2.771, 4.922], [6.769, 9.923, 1.169], [8.537, 10.234, 7.558], [10.184, 9.023, 2.423], [14.004, 9.487, 0.382], [7.112, 10.251, 11.178], [2.946, 12.737, 6.664], [2.811, 2.405, 7.645], [9.133, 2.624, 12.737], [4.495, 5.352, 5.148], [2.208, 0.721, 11.389], [12.654, 13.228, 5.1], [0.992, 3.895, 10.463], [11.822, 7.708, 6.414], [13.267, 1.885, 13.218], [2.461, 9.147, 8.021]], "Se": [[10.937, 12.484, 10.85], [9.275, 1.574, 10.406], [12.263, 7.686, 1.385], [1.662, 2.8, 12.854], [10.913, 0.933, 4.461], [10.587, 11.591, 2.272], [4.605, 0.611, 1.657], [4.614, 10.802, 7.727], [10.327, 5.835, 7.682], [7.898, 12.302, 1.075], [9.331, 9.252, 12.072], [13.804, 0.702, 2.138], [5.265, 10.264, 13.125], [2.845, 11.436, 1.112], [8.336, 7.915, 1.087], [11.587, 12.949, 7.495], [0.456, 11.3, 2.157], [12.976, 5.855, 4.604], [8.745, 11.628, 5.366], [2.063, 8.07, 0.58], [0.798, 6.274, 11.617], [5.341, 9.748, 3.275], [9.85, 8.427, 4.912], [11.558, 6.644, 10.996], [0.043, 13.532, 12.739], [5.439, 3.828, 3.042], [6.288, 4.268, 6.875], [0.749, 0.317, 5.6], [8.289, 0.883, 7.381], [0.17, 8.646, 6.52], [6.797, 1.764, 13.489], [7.759, 11.943, 9.387], [6.457, 7.042, 4.164], [2.221, 3.804, 5.584], [7.29, 0.419, 3.887], [9.045, 4.486, 4.167], [5.401, 6.407, 13.839], [3.42, 6.757, 7.588], [5.757, 7.858, 10.528], [0.952, 1.362, 9.192], [13.082, 4.044, 0.981], [7.156, 4.515, 11.092], [2.114, 9.283, 10.647], [11.644, 2.606, 7.735], [4.671, 2.16, 10.464], [4.469, 0.641, 6.84], [3.688, 4.119, 9.505], [8.125, 12.673, 12.903], [4.538, 11.921, 9.8], [4.11, 13.539, 12.53], [9.833, 4.737, 14.069], [13.821, 5.068, 8.369], [12.853, 9.874, 12.26], [6.999, 8.177, 7.621], [2.557, 10.939, 4.818], [12.497, 11.054, 3.662], [2.739, 7.186, 4.144], [10.956, 9.38, 8.5], [12.335, 3.354, 11.233], [2.181, 3.293, 1.982], [10.871, 1.183, 0.222], [1.1, 11.724, 8.236]]}}, "structure_relaxed_by_dft": {"cubic_cell_side_angstrom": 14.272, "positions_angstrom": {"As": [[1.495, 14.178, 3.407], [7.112, 6.707, 12.43], [10.951, 3.227, 1.469], [4.174, 8.234, 12.626], [10.739, 0.669, 6.869], [5.511, 3.274, 12.676], [7.339, 5.478, 2.773], [10.034, 7.538, 9.551], [11.713, 1.639, 9.993], [7.313, 13.448, 6.115], [1.407, 6.615, 2.164], [13.834, 7.054, 9.836], [0.011, 3.097, 2.888], [4.061, 11.835, 3.286], [13.783, 7.803, 3.325], [2.847, 13.988, 0.38], [13.268, 12.295, 11.205], [2.215, 11.596, 10.421], [3.283, 1.704, 3.44], [10.279, 11.312, 13.065]], "In": [[1.114, 6.18, 6.276], [8.274, 6.352, 6.258], [7.17, 2.815, 5.054], [6.747, 9.995, 1.242], [8.614, 10.331, 7.739], [10.204, 9.104, 2.451], [14.025, 9.7, 0.307], [7.125, 10.306, 11.32], [2.907, 12.921, 6.693], [2.823, 2.412, 7.722], [9.241, 2.599, 12.792], [4.574, 5.394, 5.358], [2.351, 0.738, 11.442], [12.801, 13.199, 5.212], [1.101, 3.863, 10.582], [11.897, 7.823, 6.42], [13.544, 1.92, 13.335], [2.572, 9.339, 7.808]], "Se": [[10.973, 12.979, 11.452], [9.504, 2.511, 10.227], [12.344, 7.841, 1.341], [1.817, 2.8, 12.988], [11.054, 0.801, 4.571], [10.599, 11.683, 2.402], [4.61, 0.624, 1.723], [4.704, 11.062, 7.689], [10.53, 5.902, 7.74], [7.913, 12.358, 1.255], [9.459, 9.314, 12.005], [13.937, 0.807, 2.137], [5.285, 10.352, 13.283], [2.775, 11.608, 1.079], [8.352, 8.009, 1.087], [11.723, 12.951, 7.613], [0.427, 11.425, 2.144], [12.977, 5.925, 4.553], [8.659, 11.628, 5.455], [2.041, 8.307, 0.615], [0.783, 6.272, 11.715], [5.169, 9.762, 3.275], [9.871, 8.508, 4.959], [11.761, 6.755, 11.016], [0.175, 13.699, 12.81], [5.496, 3.865, 3.2], [6.441, 4.307, 7.049], [0.713, 0.317, 5.648], [8.511, 0.761, 7.617], [0.159, 8.674, 6.435], [6.945, 1.611, 13.536], [7.834, 12.038, 9.564], [6.48, 7.114, 4.311], [2.265, 3.818, 5.626], [7.322, 0.427, 4.084], [9.107, 4.519, 4.221], [5.29, 6.484, 13.975], [3.458, 6.856, 7.489], [5.727, 7.915, 10.697], [0.993, 1.306, 9.265], [13.223, 4.092, 0.928], [7.098, 4.551, 11.357], [2.232, 9.219, 10.459], [11.996, 2.519, 7.717], [4.771, 2.162, 10.551], [4.489, 0.674, 6.841], [3.752, 4.106, 9.614], [8.204, 12.62, 13.184], [4.54, 12.019, 9.832], [4.144, 13.611, 12.686], [9.801, 4.686, 0.008], [14.053, 5.04, 8.405], [13.081, 10.091, 12.198], [7.168, 8.188, 7.818], [2.436, 11.086, 4.848], [12.585, 11.081, 3.727], [2.708, 7.123, 4.075], [11.076, 9.48, 8.55], [12.68, 3.405, 11.309], [2.226, 3.373, 2.035], [11.044, 1.21, 0.051], [1.113, 11.77, 8.285]]}}, "run_times": ["melt and quench on a learned NEP in LAMMPS, and an anneal on PET-MAD-S 1.6, 6 runs (100 atoms): 1,077 to 1,555 s each on 4 vCPUs (AMD EPYC).", "r²SCAN+rVV10 relaxation in VASP, 6 runs (100 atoms): 592 to 1,639 s each on 16 vCPUs (AMD EPYC).", "r²SCAN response to a field in VASP, 2 runs (100 atoms): 1,575 to 2,497 s each on 16 vCPUs (AMD EPYC).", "r²SCAN+rVV10 force constants in VASP, 2 runs (100 atoms): 463 to 480 s each on 16 vCPUs (AMD EPYC, Intel Xeon).", "r²SCAN+rVV10 elastic constants in VASP, 6 runs (100 atoms): 690 to 1,234 s each on 16 vCPUs (AMD EPYC, Intel Xeon).", "HSE06 levels in VASP, 4 runs (100 atoms): 154 to 3,959 s each on 16 vCPUs (AMD EPYC, Intel Xeon).", "r²SCAN optical spectrum in VASP, 4 runs (100 atoms): 326 to 678 s each on 16 vCPUs (AMD EPYC).", "r²SCAN response to a field in VASP, with no result, 2 runs: 118 to 119 s each on 16 vCPUs (AMD EPYC)."]}